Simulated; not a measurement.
{"formula": "CoZn8", "space_group": "I4/mmm", "property": "orbital make-up of the electronic states", "method": {"name": "r²SCAN, with Löwdin's projections of the states", "program": "our DFT code", "known_error": "In our tests on 61 crystals, our DFT code and VASP agreed within 0.05 eV on a centre and 1 point on a share nine times in ten, but another choice of orbitals often changes a share by 10 to 60% of itself, and typically moves a centre by 0.1 eV, or by 0.3 for an early metal's d and 0.7 for a metal's p."}, "notes": ["Our DFT code projects the states on free atoms' orbitals, made orthogonal by Löwdin's method, and our own script averages over energy, so counts and shares are approximate.", "A shell's centre is the mean energy of the middle 80% of its filled states, over all its element's atoms, and its marks are the means around their 10% and 90% points. Its count includes its share of the bonds, so a formally empty shell has one too.", "In our tests against measurement (in arXiv:1505.05245 and arXiv:2007.11150), r²SCAN put the d states of Zn and Cd 1.6 to 3.2 eV too high.", "Energies are from the Fermi level, and states are counted down to −12 eV, or −17 for Zn 3d. A shell may have gaps between its marks, so its centre is a mean and needn't be a level. Weight in a distant band can pull a mark far out, and the centre too.", "Densities of states are of both spins, and are converged to about 5%, except beside narrow peaks and in dips. Those at the Fermi level are averaged over about 0.1 eV, so beside a steep edge they take in its tail.", "The remaining notes are on the crystal's structure and ground state.", "r²SCAN puts the magnetic metals Cr, Fe and Co too low in energy beside many of their compounds, so one that has been made can seem unstable, most of all where that element is among its competing phases.", "r²SCAN can give a metal moments that are too large, or that the real one lacks, and can choose the wrong order."], "caution": "Some of these results are doubtful; see the notes after them.", "values": {"filled_shells": {"Co 3d": {"electrons_per_atom": 8.1, "centre_eV": -1.98, "lower_mark_eV": -3.6, "upper_mark_eV": -0.7}, "Zn 3d": {"electrons_per_atom": 10.0, "centre_eV": -8.06, "lower_mark_eV": -8.8, "upper_mark_eV": -7.4}}, "states_at_the_fermi_level_per_eV_per_atom": 0.24, "mean_states_per_eV_per_atom_in_ranges_from_the_fermi_level": {"−1.5 to 0 eV": 0.43, "−0.3 to 0 eV": 0.27, "0 to 0.3 eV": 0.26, "0 to 1.5 eV": 0.33}, "shares_at_the_fermi_level_percent": {"Co 3d": 30, "Zn 3d": 2, "the rest": 68}, "states_at_the_fermi_level_per_eV_per_atom_of_its_element": {"Co 3d": 0.66, "Zn 3d": 0.005}}, "structure": {"cell": {"a": 8.25, "c": 3.548}, "sites": [["Co", "2a", 0, 0, 0], ["Zn", "8h", 0.3381, 0.3381, 0], ["Zn", "8i", 0.331, 0, 0]], "relaxed_in": "r²SCAN", "starting_structure": "a calculated one from the Alexandria database"}, "ground_state": {"method": "r²SCAN", "program": "our DFT code", "energy_above_hull_meV_per_atom": 79, "magnetic_order": "antiferromagnetic"}, "notes_on_the_results": {"notes": ["Within 1.5 eV of the Fermi level the density of states, per eV and atom and averaged over about 0.1 eV, is highest (0.61) at −1.30 eV. Within 1.5 eV of the Fermi level it is lowest (0.24) at the Fermi level.", "The rest of the states lies in shells that aren't named, such as most elements' outer s, or in no orbital, as between the atoms. At the Fermi level it is so large that the named shells are a poor description. Most metals' empty p shells aren't projected on, so their neighbours' counts and shares take in part of that weight."]}, "run_times": {"this_property": ["Our DFT code, r²SCAN single point with density of states (18 atoms, 363 k-points, 2,166-point k-mesh for the density of states, spin-polarised): 5.7 min on 16 vCPUs (Intel Xeon)."]}}